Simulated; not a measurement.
{"formula": "Mg5IrAu2", "space_group": "Pbam", "property": "relaxed structure and formation energy", "method": {"name": "r²SCAN", "program": "dft", "known_error": "On alloys and other crystals with few anions or none in our tests, it missed measured formation enthalpies by 0.05 eV per atom and volumes by 1.5% on average. Its competing phases and elements may have used any of our builds. Put on one zero, their energies agreed within 0.13 meV per atom in nine of ten, but about one magnetic run in fifty ended in another state."}, "notes": ["A learned potential took the relaxation's first steps, and DFT finished it. No distortion of lower symmetry was looked for, except any that an order of spins or orbitals brings, so the crystal may be unstable against one.", "The values with spin–orbit coupling rest on a further run, with no atom moved. All the others leave it out.", "The hull is built from a list of measured and predicted phases of these elements, in the same method. Most of those were relaxed by a learned potential and then loosely by DFT, which in a few left the potential's cell as it was.", "In our tests the cohesive energies of 22 transition metals missed by 0.4 eV per atom on average, and a compound carries its elements' errors in proportion.", "The states at the Fermi level are averaged over about 0.1 eV.", "A label such as Mg1 counts that element's sites, in the structure's order.", "The formation energy is relative to hcp Mg, fcc Ir and fcc Au.", "Our list of phases has no other structure of this formula, so none was compared."], "values": {"formation_energy_eV_per_atom": -0.459, "energy_above_hull_meV_per_atom": 27, "cohesive_energy_eV_per_atom": 3.27, "band_gap_eV": 0.0, "states_at_fermi_level_per_eV_per_atom": 0.22, "unenhanced_sommerfeld_coefficient_mJ_per_K2_per_mol_of_atoms": 0.52, "density_g_per_cm3": 8.45, "volume_Å3_per_atom": 17.38, "magnetic_order": "none", "formation_energy_with_spin_orbit_eV_per_atom": -0.46, "band_gap_with_spin_orbit_eV": 0.0, "states_at_fermi_level_with_spin_orbit_per_eV_per_atom": 0.22, "dimensions_of_bonding": 3, "is_polar": false, "nearest_neighbours_Å": {"Mg–Ir": 2.67, "Mg–Au": 2.79}, "neighbours": {"Mg1": "2 Ir at 2.82 Å, 4 Au at 2.85 Å and 6 Mg (2 at 3.01 and 4 at 3.12 Å)", "Mg2": "1 Ir at 2.67 Å, 4 Au (2 at 2.79 and 2 at 3.05 Å) and 7 Mg at 2.84 to 3.12 Å", "Mg3": "2 Ir at 2.69 Å, 4 Au at 2.82 to 2.87 Å and 7 Mg (1 at 3.03, 2 at 3.06 and 4 at 3.12 Å)", "Ir": "8 Mg (2 at 2.67, 4 at 2.69 and 2 at 2.82 Å) [cube]", "Au": "10 Mg at 2.79 to 3.05 Å"}, "shortest_distances_of_other_pairs_Å": {"Ir–Au": 3.28, "Au–Au": 3.57}, "lowest_mixture_of_other_formulas": [{"formula": "Mg5Au3", "space_group": "I4/mcm", "share_of_atoms": 0.667, "formation_energy_eV_per_atom": -0.542, "structure_is_from": "Alexandria"}, {"formula": "Mg3Ir", "space_group": "P6_3cm", "share_of_atoms": 0.167, "formation_energy_eV_per_atom": -0.35, "structure_is_from": "the Materials Project"}, {"formula": "MgIr", "space_group": "Cmce", "share_of_atoms": 0.167, "formation_energy_eV_per_atom": -0.401, "structure_is_from": "the Materials Project"}], "energy_above_that_mixture_meV_per_atom": 27}, "structure": {"cell": {"a": 5.638, "b": 11.122, "c": 4.435}, "sites": [["Mg", "2a", 0, 0, 0], ["Mg", "4g", 0.1021, 0.2659, 0], ["Mg", "4h", 0.1707, 0.6053, 0.5], ["Ir", "2c", 0, 0.5, 0], ["Au", "4h", 0.167, 0.8635, 0.5]], "relaxed_in": "r²SCAN", "before_relaxation": {"source": "a calculated one from the Alexandria database", "space_group": "Pbam", "cell": {"a": 5.703, "b": 11.236, "c": 4.472}, "sites": [["Mg", "2a", 0, 0, 0], ["Mg", "4g", 0.1008, 0.2666, 0], ["Mg", "4h", 0.17, 0.6041, 0.5], ["Ir", "2c", 0, 0.5, 0], ["Au", "4h", 0.1625, 0.8617, 0.5]]}}, "notes_on_the_results": {"notes": ["No lower state came from starting with parallel or opposed spins."]}, "run_times": {"relaxation_and_ground_state": ["The learned potential PET-MAD, first guess at the structure, which DFT may not use (16 atoms): 13 s on 4 vCPUs (Intel Xeon).", "r²SCAN single point, 3 runs (16 atoms): from 13 s (120 k-points, light settings) to 23 s (40 k-points, spin-polarised) on 4 vCPUs (AMD EPYC), summing to 58 s.", "r²SCAN single point, 9 runs: from 9 s (16 atoms, 120 k-points, spin-polarised, light settings) to 40 s (32 atoms, 72 k-points, spin-polarised, light settings) on 16 vCPUs (AMD EPYC), summing to 2.7 min.", "r²SCAN relaxation, 2 runs (16 atoms): 14 s (168 k-points, 5 steps) and 17 s (336 k-points, 4 steps) on 16 vCPUs (AMD EPYC).", "r²SCAN single point with band energies (16 atoms, 168 k-points, bands at 177 k-points): 14 s on 16 vCPUs (AMD EPYC).", "r²SCAN single point with density of states (16 atoms, 64 k-points, 512-point k-mesh for the density of states): 11 s on 16 vCPUs (AMD EPYC).", "r²SCAN+SOC single point with density of states (16 atoms, 64 k-points, 512-point k-mesh for the density of states): 42 s on 16 vCPUs (AMD EPYC).", "Together these used 74 vCPU-minutes."]}}